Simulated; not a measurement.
{"formula": "HgH2S", "space_group": "C2/m", "property": "refractive index and optical absorption", "method": {"name": "r²SCAN+rVV10 by independent particles, moved to HSE06's gap, without excitons, local fields, phonons or spin–orbit coupling", "program": "dft", "known_error": "In our tests on 54 crystals with direct gaps over 1.2 eV, it missed the refractive index measured below the gap by 3% on average, while Abbe numbers were about a quarter too high, and absorption near the edge was often only half the measured."}, "notes": ["Local fields would lower the index and the absorption most for light polarised perpendicular to its layers. In our tests on four layered semiconductors, that index less the one within the layers was 0.2 to 0.6 too high, so a large birefringence may be half the real one, and a small one many times too small or of the wrong sign. If p, d or f levels of Hg form a band edge, spin–orbit coupling mixes them, which can brighten a weak or forbidden transition, though not one that parity forbids, and can shrink the spread between polarisations.", "The onsets share the error of HSE06's gap. In our tests on 150 semiconductors to which it gave 1 to 4 eV, HSE06 missed the measured gap by 0.3 eV on average, and was up to about 1 eV too narrow in ionic ones.", "Coordinates of k are in the reciprocal axes of the conventional cell.", "The remaining notes are on the crystal's structure and ground state.", "The gap in r²SCAN+rVV10 is typically 20 to 30% too narrow, by our tests.", "With spin–orbit coupling a gap in r²SCAN+rVV10 is usually too narrow, so it needn't be nearer the real one than the gap without."], "caution": "Some of these results are doubtful; see the notes after them.", "structure": {"cell": {"a": 5.681, "b": 5.32, "c": 9.769, "beta": 91.18}, "sites": [["Hg", "4i", 0.2493, 0, 0.4149], ["H", "4i", 0.0884, 0, 0.7966], ["H", "4i", 0.2274, 0, 0.9804], ["S", "4i", 0.3082, 0, 0.8515]], "relaxed_in": "r²SCAN+rVV10", "starting_structure": "a calculated one from the Alexandria database"}, "values": {"refractive_index_at_long_wavelengths": 2.48, "electronic_permittivity": 6.14, "refractive_index_at_589_nm": 2.98, "refractive_index_at_589_nm_by_polarisation": {"at 5° from c": 2.43, "nearly perpendicular to the bc plane": 3.12, "along b": 3.31}, "birefringence_at_long_wavelengths": 0.371, "birefringence_at_589_nm": 0.875, "abbe_number": null, "onset_of_direct_absorption_at_1_per_μm_eV": 2.51, "onset_above_band_gap_eV": 0.92, "onset_of_direct_absorption_at_10_per_μm_eV": 2.57, "direct_absorption_at_589_nm_per_μm": 0.084, "efficiency_of_an_ideal_solar_cell_0.5_μm_thick_by_direct_absorption_percent": 8.4}, "ground_state": {"method": "r²SCAN+rVV10", "program": "dft", "energy_above_hull_meV_per_atom": 73, "magnetic_order": "none"}, "notes_on_the_results": {"notes": ["Every transition is moved up by 0.08 eV, which makes the least direct gap 1.87 eV, as in HSE06. The band gap in HSE06 is 1.58 eV, and without phonons nothing is absorbed between the two.", "The transition across r²SCAN+rVV10's least direct gap, at the zone-boundary point k = (1, 0, 0), is forbidden or nearly so: its Kane energy 2|p|²/m is under 0.01 eV. The first transition at that point whose mean Kane energy is 1 eV or more lies 0.67 eV higher.", "Direct absorption that is under 1 per μm, but can still matter in a thick piece, begins at the least direct gap of 1.87 eV.", "Some polarisation reaches 1 per μm at 2.50 eV, and at 2.64 eV all of them do, a spread of 0.14 eV. The first polarisation lies nearly perpendicular to the bc plane and the last along c, 86° apart.", "Up to 9 eV, the mean ε₂, smoothed by 0.1 eV, has peaks of 13 at 3.0 eV and 8.0 at 4.3 eV.", "Light of 589 nm lies above the direct gap, so the index there is the real part of a complex one, which we haven't tested and which can change fast with the wavelength. The mean index rises by 1.2670 from 656 to 486 nm, for an Abbe number of 1.6, which doesn't count, since the crystal absorbs at or near those wavelengths.", "Sunlight (AM1.5G) offers 26.0 mA/cm² above the band gap of 1.58 eV, of which a film 500 nm thick on a mirror, with no reflection at its front, absorbs 7.3 by direct transitions. With only the radiative loss of a perfect absorber with that gap, a film's efficiency would be 8.4%.", "Spin–orbit coupling, which is left out, narrows the least direct gap by 0.11 eV, and may move the onsets by as much.", "The remaining notes are on the crystal's structure and ground state.", "The crystal's relaxation began in space group P-1 with 8 atoms in the primitive cell, and ended within 0.03 Å of the higher symmetry of space group C2/m."]}, "run_times": {"this_property": ["HSE06 single point with band energies (8 atoms, 120 k-points, bands at 4 k-points): 24 s on 16 vCPUs (Intel Xeon).", "r²SCAN+rVV10 single point with independent-particle optics (8 atoms, 120 k-points, 60-point k-mesh for the optics, 58 bands, k·p interpolation between the k-points): 47 s on 4 vCPUs (Intel Xeon).", "r²SCAN+rVV10 single point with independent-particle optics (8 atoms, 120 k-points, 1 k-point for the optics, 14 empty bands): 25 s on 4 vCPUs (Intel Xeon).", "Together these used 11 vCPU-minutes."]}}